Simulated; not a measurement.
{"formula": "Nb4FeGa", "space_group": "P4/mcc", "property": "altermagnetism and spin splitting", "method": {"name": "r²SCAN", "program": "dft", "known_error": "Its classing of a given order agreed with a second analysis for all 137 antiferromagnets in our tests, so it is as sure as the calculated order and structure."}, "notes": ["The remaining notes are on the crystal's structure and ground state.", "r²SCAN puts the magnetic metals Cr, Fe and Co too low in energy beside many of their compounds, so one that has been made can seem unstable, most of all where that element is among its competing phases.", "r²SCAN can give a metal moments that are too large, or that the real one lacks, and can choose the wrong order."], "values": {"is_altermagnet": false, "largest_spin_moment_within_a_sphere_μB": 1.96}, "structure": {"cell": {"a": 6.285, "c": 5.046}, "sites": [["Nb", "8m", 0.148, 0.3339, 0], ["Fe", "2a", 0, 0, 0.25], ["Ga", "2c", 0.5, 0.5, 0.25]], "relaxed_in": "r²SCAN", "starting_structure": "a calculated one from the Alexandria database"}, "ground_state": {"method": "r²SCAN", "program": "dft", "energy_above_hull_meV_per_atom": 83, "magnetic_order": "antiferromagnetic"}, "notes_on_the_results": {"notes": ["In the calculated order, spins are parallel out to 5.05 Å, and opposed in all of the Fe–Fe pairs at 6.28 Å and in all at 6.77 Å. The real crystal's pattern can be another.", "It isn't an altermagnet, since a translation takes one spin's atoms to the other's, which makes the two spins' bands the same at every k-point. None of the orders that were searched is one."]}}